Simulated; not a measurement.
{"formula": "GaAlAs2", "space_group": "I-42d", "property": "piezoelectric response", "method": {"name": "r²SCAN, from the Berry phases and stresses of strained cells, the Born charges and the vibrations at Γ, at 0 K", "program": "dft", "known_error": "In our tests of r²SCAN on three crystals like wurtzite, d₃₃ was 2 to 20% from the measured one, and a soft crystal's coefficients, or those whose electrons' and atoms' parts largely cancel, can be much further off."}, "notes": ["The coefficients are the independent ones of one domain, in Voigt's notation, with x along a and y in the plane of a and b. e is for a held strain, and d for a free crystal.", "The remaining notes are on the crystal's structure and ground state.", "The gap in r²SCAN is typically 20 to 30% too narrow, by our tests."], "caution": "Some of these results are doubtful; see the notes after them.", "structure": {"cell": {"a": 5.672, "c": 11.349}, "sites": [["Ga", "4a", 0, 0, 0], ["Al", "4b", 0, 0, 0.5], ["As", "8d", 0.2501, 0.25, 0.125]], "relaxed_in": "r²SCAN", "starting_structure": "a calculated one from the Alexandria database"}, "values": {"largest_longitudinal_e_C_per_m2": 0.17, "largest_longitudinal_d_pC_per_N": 1.5, "largest_shear_d_pC_per_N": 2.6, "size_of_hydrostatic_d_pC_per_N": 0.0, "largest_longitudinal_g_mV_m_per_N": 14.1, "largest_thickness_coupling_k2_percent": 0.2, "largest_shear_thickness_coupling_k2_percent": 0.4, "largest_clamped_film_e31f_C_per_m2": 0.15, "largest_harvesting_figure_GPa": 0.2, "e_C_per_m2": {"e14": -0.15, "e36": -0.15}, "d_pC_per_N": {"d14": -2.5, "d36": -2.6}, "elastic_constants_GPa": {"C11": 117, "C12": 53.1, "C13": 53.2, "C33": 117, "C44": 59.1, "C66": 58.9}}, "ground_state": {"method": "r²SCAN", "program": "dft", "energy_above_hull_meV_per_atom": 4, "magnetic_order": "none"}, "notes_on_the_results": {"notes": ["The longitudinal e is largest in size along (x, y, z) = (0.58, 0.58, 0.58), at −0.17 C/m². Of that, −0.85 comes from the electrons with the atoms held, and +0.68 from the atoms' shifts.", "A plate's most nearly longitudinal thickness vibration has a coupling k² of up to 0.2%, with the plate's normal along (x, y, z) = (0.58, 0.58, 0.58). Along it, the static permittivity with the cell held is 11.7, and the stiffness against stretching is 153 GPa. A shear thickness vibration's k² is up to 0.4%, with the normal along (x, y, z) = (0.71, 0.00, 0.71). Its motion is along (x, y, z) = (0.00, 1.00, 0.00), with an e of 0.15 C/m² in size and a stiffness at zero field of 59.0 GPa. The static permittivity along that normal is 11.7.", "In a film that its substrate holds in the plane, the transverse coefficient e₃₁,f, which is the charge on its faces for a stretch in the plane, is up to 0.15 C/m² in size, with the film's normal along c. With that normal, e₃₁,f is −0.15 C/m² for a stretch along (x, y, z) = (0.71, 0.71, 0.00), against +0.15 for one across that. Of the −0.15, −0.73 comes from the electrons with the atoms held, and +0.58 from the atoms' shifts, to which the vibration at 355 cm⁻¹ (71% Al and 28% As, by kinetic energy) gives +0.34. The harvesting figure e₃₁,f²/ε is up to 0.2 GPa, with the normal along c, where the film's relative permittivity is 11.7.", "In size, the largest longitudinal d is 1.5 pC/N, along (x, y, z) = (0.58, 0.58, 0.58). The largest voltage coefficient g of a plate with electrodes on its faces, which is d over the free crystal's permittivity, both along its normal, is 14.1 mV m/N, along (x, y, z) = (0.58, 0.58, 0.58). The largest shear coefficient of any cut is 2.6 pC/N in size, with the field along c, and the shear in the plane normal to the field. The crystal isn't polar, so an equal pressure on all sides gives no polarisation.", "The electrons' and the atoms' parts largely cancel, so e and the figures that follow from it are rough."]}, "run_times": {"this_property": ["r²SCAN DFPT Γ-point phonons, permittivity and Born charges with their ground state (8 atoms, 75 k-points, 7×7×7 k-mesh for the density and further k-points of its own for the field's response): 45 s on 16 vCPUs (AMD EPYC).", "r²SCAN single point with Berry-phase polarisation, 5 runs (8 atoms, 6×6×6 k-mesh): 28 to 46 s each on 4 vCPUs (AMD EPYC), summing to 3.2 min.", "Together these used 25 vCPU-minutes."]}}